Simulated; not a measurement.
{"formula": "BaYAgSe3", "space_group": "Cmcm", "property": "Seebeck coefficient against doping and temperature", "of": {"carriers": "holes"}, "method": {"name": "Boltzmann equation at a constant relaxation time, on HSE06's bands with spin–orbit coupling, as our own script fitted them to its levels and r²SCAN's", "program": "The DFT code and BoltzTraP2 26.3.1", "known_error": "In our only tests with gaps over 1 eV in r²SCAN, on three oxides and TiCoSb, whose gaps reach 2.2 eV, it fell short of all 14 measured coefficients, typically by a third. Our checks add no k-points between the lines that a note describes, so a value can occasionally be off by several times what they show, above all where many bands cross near an edge, as in a supercell."}, "notes": ["Each mass is that of one parabolic band with as many holes and the same conductivity or Seebeck coefficient.", "The values without an axis are for grains of all orientations side by side.", "While one sign of carrier conducts, the coefficient depends on how the relaxation time changes with energy, and not on its length. The second set of values has scattering in proportion to the density of states, which in doped crystals missed measurements by more, nearly always falling short, and sometimes had the wrong sign.", "Doping only moves the Fermi level in the static crystal's bands, which is crude at 10²¹ per cm³. Phonon drag and polarons are left out, and whether the crystal can be so doped or so heated isn't calculated.", "The remaining notes are on the crystal's structure and ground state.", "r²SCAN+rVV10 puts Cu's and Ag's filled d levels too high, so such a compound's gap is typically 0.6 to 1.1 eV too narrow, and can close."], "structure": {"cell": {"a": 4.253, "b": 14.098, "c": 10.678}, "sites": [["Ag", "4c", 0, 0.4682, 0.25], ["Ba", "4c", 0, 0.7503, 0.25], ["Y", "4a", 0, 0, 0], ["Se", "4c", 0, 0.0787, 0.25], ["Se", "8f", 0, 0.3629, 0.0494]], "relaxed_in": "r²SCAN+rVV10", "starting_structure": "a measured one from the Crystallography Open Database"}, "values": {"net_doping_per_cm3": [1e+18, 1e+19, 1e+20, 1e+21], "seebeck_coefficient_microvolt_per_K": {"300 K": [417, 230, 106, 33], "600 K": [549, 355, 186, 66], "900 K": [625, 428, 242, 96]}, "seebeck_coefficient_with_scattering_by_density_of_states_microvolt_per_K": {"300 K": [344, 157, 39, 5], "600 K": [453, 259, 98, 15], "900 K": [525, 328, 150, 30]}, "seebeck_coefficient_by_axis_microvolt_per_K": {"a": {"300 K": [404, 216, 91, 37], "600 K": [531, 337, 174, 73], "900 K": [615, 418, 237, 105]}, "b": {"300 K": [437, 251, 118, 28], "600 K": [565, 370, 192, 61], "900 K": [630, 433, 244, 93]}, "c": {"300 K": [428, 242, 117, 31], "600 K": [564, 369, 196, 61], "900 K": [633, 436, 247, 89]}}, "conductivity_over_relaxation_time_1e18_per_ohm_m_s": {"300 K": [0.049, 0.46, 3.7, 26], "600 K": [0.038, 0.38, 3.4, 25], "900 K": [0.033, 0.33, 3.1, 24]}, "conductivity_over_relaxation_time_by_axis_1e18_per_ohm_m_s": {"a": {"300 K": [0.077, 0.71, 4.8, 31], "600 K": [0.053, 0.51, 4.3, 30], "900 K": [0.042, 0.42, 3.8, 29]}, "b": {"300 K": [0.027, 0.26, 2.5, 18], "600 K": [0.025, 0.25, 2.4, 17], "900 K": [0.022, 0.22, 2.2, 16]}, "c": {"300 K": [0.043, 0.41, 3.7, 30], "600 K": [0.038, 0.37, 3.6, 28], "900 K": [0.034, 0.34, 3.3, 25]}}, "undoped_seebeck_coefficient_microvolt_per_K": {"900 K": -151}, "undoped_seebeck_coefficient_with_scattering_by_density_of_states_microvolt_per_K": {"900 K": -284}, "undoped_seebeck_coefficient_by_axis_microvolt_per_K": {"a": {"900 K": -349}, "b": {"900 K": -186}, "c": {"900 K": 284}}, "undoped_conductivity_over_relaxation_time_1e18_per_ohm_m_s": {"900 K": 2e-05}, "undoped_conductivity_over_relaxation_time_by_axis_1e18_per_ohm_m_s": {"a": {"900 K": 3.1e-05}, "b": {"900 K": 1.4e-05}, "c": {"900 K": 1.5e-05}}, "undoped_carriers_of_each_sign_per_cm3": {"900 K": 270000000000000.0}, "fermi_level_below_the_valence_band_top_eV": {"300 K": [-0.06, 0.01, 0.11, 0.34], "600 K": [-0.19, -0.07, 0.08, 0.33], "900 K": [-0.35, -0.17, 0.02, 0.31]}, "conductivity_mass_in_electron_masses": {"300 K": [0.58, 0.61, 0.77, 1.1], "600 K": [0.73, 0.74, 0.82, 1.1], "900 K": [0.86, 0.86, 0.91, 1.2]}, "seebeck_mass_in_electron_masses": {"300 K": [0.55, 0.58, 0.83, 1.1], "600 K": [0.77, 0.79, 0.91, 1.1], "900 K": [0.92, 0.93, 0.99, 1.1]}, "highest_power_factor_over_relaxation_time_1e10_W_per_m_K2_s": {"300 K": 4.7, "600 K": 14, "900 K": 24}, "doping_at_that_power_factor_per_cm3": {"300 K": 2e+20, "600 K": 3e+20, "900 K": 4e+20}, "seebeck_coefficient_at_that_power_factor_microvolt_per_K": {"300 K": 78, "600 K": 121, "900 K": 141}, "with_a_coefficient_of_at_least_100_microvolt_per_K": {"highest_power_factor_over_relaxation_time_1e10_W_per_m_K2_s": {"300 K": 4.3}, "doping_at_that_power_factor_per_cm3": {"300 K": 1e+20}, "seebeck_coefficient_at_that_power_factor_microvolt_per_K": {"300 K": 101}}, "gap_of_these_bands_eV": 1.97}, "ground_state": {"method": "r²SCAN+rVV10", "program": "dft", "energy_above_hull_meV_per_atom": 0, "magnetic_order": "none"}, "notes_on_the_results": {"notes": ["The bands are r²SCAN's, corrected by a fit to HSE06's own levels at 36 k-points. Near the edges the fit misses a point that is left out of it by about 1 meV, on average.", "The bands have a gap of 1.97 eV, against a gap of 1.56 eV in r²SCAN with spin–orbit coupling.", "Within 0.3 eV of their top, the valence bands have maxima at Γ (one valley) and at Γ (one valley, 0.11 eV lower).", "The sums count the calculated bands' states within 1.2 eV of the band edges, with BoltzTraP2's limit on the Fermi function's argument (fd._FD_XMAX) set to 60. For the second set, our script finds the mean squared velocity at each energy in bins of 0.005 meV, on up to eight randomly shifted k-meshes.", "BoltzTraP2 interpolated the bands from 310 k-points that symmetry leaves distinct, and misses further points near the edges by about 1 meV. The crystal's lattice planes lie up to 10.7 Å apart, so each k-point near a band edge was put on a line of 12 across the zone, at right angles to those planes. As a check, the sums were repeated with lines of half as many, and with a Fourier series that is smoother from one line to the next, each time with other random shifts. That changes the given tables of Seebeck coefficients and conductivities by 3% or less, with a coefficient's size taken as at least 86 μV/K and at most 500.", "The undoped values hang on the gap, and the coefficient above all on the assumption that electrons and holes have the same relaxation time. At 900 K they hold only for a perfect crystal, since a real one's defects can outnumber so few carriers. At 300 and 600 K so few carriers cross the gap that they aren't given.", "The highest power factor is sought among the dopings of 10¹⁷ to 10²¹ per cm³ that give the coefficient the carriers' own sign, and leave the Fermi level within 0.5 eV of the gap. At 300 K its coefficient is under 100 μV/K in size, so the carriers' own conduction of heat would leave a poor thermoelectric."]}, "run_times": {"this_property": ["r²SCAN single point, 2 runs (12 atoms): 15 s (48 k-points) and 25 s (144 k-points) on 4 vCPUs (AMD EPYC).", "r²SCAN single point with band energies (12 atoms, 48 k-points, bands at 52 k-points): 10 s on 16 vCPUs (AMD EPYC).", "r²SCAN single point with band energies (12 atoms, 48 k-points, bands at 8 k-points): 11 s on 4 vCPUs (AMD EPYC).", "r²SCAN+SOC single point with band energies, 6 runs (12 atoms, 48 k-points): from 17 s (bands at 6 k-points) to 4.5 min (bands at 83 k-points) on 16 vCPUs, summing to 11 min.", "Gaussian-process model of a hybrid's correction to the bands, 3 runs: 2 s each on 4 vCPUs (AMD EPYC), summing to 6 s.", "HSE06+SOC single point with band energies, 3 runs (12 atoms, 12 k-points, light settings): from 1.7 min (bands at 9 k-points) to 2.3 min (bands at 12 k-points) on 32 vCPUs (AMD EPYC), summing to 5.7 min.", "BoltzTraP2, band interpolation and Boltzmann transport, 3 runs (12 atoms, 9 bands): from 9 s to 12 s (both of those: 310 irreducible k-points) on 4 vCPUs (AMD EPYC), summing to 31 s.", "BoltzTraP2, band interpolation and search for valleys (12 atoms, 9 bands, 150 irreducible k-points): 3 s on 4 vCPUs (AMD EPYC).", "Together these used 6.1 vCPU-hours."]}}